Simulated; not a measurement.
{"formula": "Cs2RbNpF8", "space_group": "I-4m2", "property": "effective masses", "method": {"name": "r²SCAN without spin–orbit coupling or phonons, as the bare bands' conductivity masses, averaged over each edge's carriers at 300 K", "program": "The DFT code and BoltzTraP2 26.3.1"}, "notes": ["A carrier's mass is the harmonic mean over directions.", "The distance to the next band is the least at one k-point, among the states within 0.1 eV of the edge.", "The masses are averaged over magnetic domains.", "A density-of-states mass is that of one band with both spins which would hold as many carriers.", "The moments are held in their order, which a real crystal may have lost at 300 K. Another order, even of nearly the same energy, can halve or double a heavy mass.", "Values are capped at 50 mₑ. A heavier mass is only rough, and the interpolation's noise can make it far too light.", "In reality an actinide's 5f bands are much changed by spin–orbit coupling and by correlation, which are left out, so the figures for any edge that is made of them are only a rough guide.", "Coordinates of k are in the reciprocal axes of the conventional cell.", "The remaining notes are on the crystal's structure and ground state.", "A partly filled 5f shell has several states in r²SCAN, and a calculation can end in one that is up to 0.1 eV per atom above the lowest, with another gap and another ranking of the magnetic orders.", "The ground state's moments on neptunium are the spins alone, without the orbital moments that spin–orbit coupling brings. The real moments on neptunium, and their order, may be quite different, or they may vanish.", "r²SCAN puts the filled 5f levels of neptunium too high and the empty ones too low, so the real gap may be much wider than r²SCAN's, as it was by 1.5 to 2 eV in our tests of three dioxides.", "r²SCAN can choose the wrong magnetic order, or give one to a crystal that really has none."], "caution": "Some of these results are doubtful; see the notes after them.", "structure": {"cell": {"a": 6.428, "c": 12.234}, "sites": [["Cs", "2a", 0, 0, 0], ["Cs", "2c", 0, 0.5, 0.25], ["Rb", "2b", 0, 0, 0.5], ["Np", "2d", 0, 0.5, 0.75], ["F", "16j", 0.1941, 0.3009, 0.6462]], "relaxed_in": "r²SCAN", "starting_structure": "a calculated one from the Alexandria database"}, "values": {"electron_mass_mₑ": "over 50", "electron_masses_by_direction_mₑ": {"in the ab plane": "over 50", "along c": "over 50"}, "electron_density_of_states_mass_mₑ": 20, "effective_density_of_conduction_states_at_300_K_per_cm3": 2.3e+21, "conduction_bottom_at": "zone-boundary point k = (0.5, 0, 0.5)", "distance_to_the_next_conduction_band_of_its_spin_eV": 0.34, "distance_to_the_conduction_bottom_of_the_other_spin_eV": 1.32, "hole_mass_mₑ": "over 50", "hole_masses_by_direction_mₑ": {"in the ab plane": "over 50", "along c": "over 50"}, "hole_density_of_states_mass_mₑ": 24, "effective_density_of_valence_states_at_300_K_per_cm3": 3e+21, "valence_top_at": "zone-boundary point k = (0, 0, 1)", "distance_to_the_next_valence_band_of_its_spin_eV": 0.0, "distance_to_the_valence_top_of_the_other_spin_eV": 1.67}, "ground_state": {"method": "r²SCAN", "program": "dft", "energy_above_hull_meV_per_atom": 0, "magnetic_order": "ferromagnetic", "kind_of_order_is_decided_in_this_method": false}, "notes_on_the_results": {"notes": ["Electrons, whose edge lies at the zone-boundary point k = (0.5, 0, 0.5): 160 mₑ in the ab plane and 1200 along c, with a harmonic mean of 230. Their density-of-states mass, that of one band with both spins which would hold as many carriers as all their valleys do, is 20.2 mₑ. At the edge's own wavevector, the next band of its spin lies 0.40 eV higher. Among the states within 0.1 eV of the edge, that vertical distance falls to about 0.34 eV. The other spin's edge lies about 1.32 eV higher.", "Holes, whose edge lies at the zone-boundary point k = (0, 0, 1): 180 mₑ in the ab plane and 140 along c, with a harmonic mean of 160. Their density-of-states mass, that of one band with both spins which would hold as many carriers as all their valleys do, is 24.5 mₑ. At the edge's own wavevector, the next band of its spin lies 0.02 eV lower. Among the states within 0.1 eV of the edge, that vertical distance falls to zero. The other spin's edge lies about 1.67 eV lower.", "The gap of these bands, 0.90 eV, is well under HSE06's, 3.37, so their edges may be other states than the real ones, or have other shapes.", "The interpolation failed our checks on a uniform k-mesh of 200 points, so these masses are from one of 600, with any finer points near the band edges.", "The remaining notes are on the crystal's structure and ground state.", "The magnetic order is undecided, since the lowest states are too close to rank with confidence."], "on_the_method": {"known_error": "We have no test on magnets or on bands as narrow as its electrons' and holes', whose masses depend strongly on the functional, and whose real carriers often hop as small polarons."}}, "run_times": {"this_property": ["r²SCAN single point with band energies, 8 runs (12 atoms, 147 k-points, spin-polarised): from 33 s (bands at 40 k-points) to 3.0 min (bands at 320 k-points) on 16 vCPUs (Intel Xeon), summing to 13 min.", "r²SCAN single point with band energies, 2 runs (12 atoms, 147 k-points, spin-polarised): 93 s (bands at 1 k-point) and 1.8 min (bands at 2 k-points) on 4 vCPUs (Intel Xeon).", "BoltzTraP2, band interpolation and Boltzmann transport, 2 runs (12 atoms, 5 bands): 6 s (40 irreducible k-points) and 7 s (117 irreducible k-points) on 4 vCPUs (AMD EPYC).", "Together these used 3.6 vCPU-hours."]}}